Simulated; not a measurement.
{"formula": "C10H8FNO2S", "space_group": "P-1", "property": "refractive index and optical absorption", "method": {"name": "r²SCAN+rVV10 by independent particles, moved to HSE06's gap, without excitons, local fields, phonons or spin–orbit coupling", "program": "dft", "known_error": "In our tests on three crystals of molecules or rare-gas atoms the refractive index was 6 to 9% too high, partly because their relaxed cells are denser than the measured ones."}, "notes": ["Local fields, which are strong in a molecule or a molecular ion, would lower the index most along its bonds, and can halve the birefringence, though they hardly changed a carbonate's.", "The onsets rest on HSE06's gap, which is too narrow in such crystals, and leave out excitons, which lower a real edge and so take back much of that error, or reverse it. In our two tests, that gap lay 0.3 and 0.4 eV above the measured edge of absorption.", "Coordinates of k are in the reciprocal axes of the conventional cell.", "The remaining notes are on the crystal's structure and ground state.", "In a crystal of molecules, the gap in r²SCAN+rVV10 was typically 35 to 45% narrower than by G₀W₀ in our tests."], "values": {"refractive_index_at_long_wavelengths": 1.74, "electronic_permittivity": 3.04, "refractive_index_at_589_nm": 1.78, "refractive_index_at_589_nm_by_polarisation": {"at 25° from a": 1.59, "at 26° from b": 1.82, "at 47° from c": 1.9}, "birefringence_at_long_wavelengths": 0.285, "birefringence_at_589_nm": 0.312, "abbe_number": 29, "onset_of_direct_absorption_at_1_per_μm_eV": 5.15, "onset_above_band_gap_eV": 0.06, "onset_of_direct_absorption_at_10_per_μm_eV": 5.16, "direct_absorption_at_589_nm_per_μm": 0, "efficiency_of_an_ideal_solar_cell_0.5_μm_thick_by_direct_absorption_percent": 0.0}, "structure": {"cell": {"a": 7.183, "b": 8.344, "c": 8.449, "alpha": 73.09, "beta": 81.44, "gamma": 72.94}, "sites": [["C", "2i", 0.0483, 0.2818, 0.355], ["C", "2i", 0.0741, 0.1748, 0.5193], ["C", "2i", 0.0928, 0.5374, 0.6699], ["C", "2i", 0.1464, 0.6702, 0.7221], ["C", "2i", 0.242, 0.0392, 0.0494], ["C", "2i", 0.2718, 0.8749, 0.0272], ["C", "2i", 0.3093, 0.054, 0.1891], ["C", "2i", 0.3637, 0.7286, 0.145], ["C", "2i", 0.4038, 0.909, 0.3077], ["C", "2i", 0.429, 0.7457, 0.2849], ["H", "2i", 0.0483, 0.4302, 0.7588], ["H", "2i", 0.1373, 0.6553, 0.8543], ["H", "2i", 0.1715, 0.1535, 0.9576], ["H", "2i", 0.2245, 0.8646, 0.9157], ["H", "2i", 0.257, 0.7295, 0.648], ["H", "2i", 0.3868, 0.6005, 0.1273], ["H", "2i", 0.4583, 0.9231, 0.4143], ["H", "2i", 0.5009, 0.6318, 0.3764], ["O", "2i", 0.2165, 0.3919, 0.0679], ["O", "2i", 0.4224, 0.2624, 0.3109], ["N", "2i", 0.1028, 0.0885, 0.6524], ["S", "2i", 0.2682, 0.2606, 0.2205], ["F", "2i", 0.1841, 0.4966, 0.5283]], "relaxed_in": "r²SCAN+rVV10", "starting_structure": "a measured one from the Crystallography Open Database"}, "ground_state": {"method": "r²SCAN+rVV10", "program": "dft", "energy_above_hull_meV_per_atom": 372, "magnetic_order": "none"}, "notes_on_the_results": {"notes": ["Every transition is moved up by 0.77 eV, which makes the least direct gap 5.15 eV, as in HSE06. The band gap in HSE06 is 5.09 eV, and without phonons nothing is absorbed between the two.", "The transition across r²SCAN+rVV10's least direct gap, at a point near k = (0.24, 0.56, −0.01), is weak: its Kane energy 2|p|²/m is 0.58 eV, as a mean over polarisations. The first transition at that point whose mean Kane energy is 1 eV or more lies 0.20 eV higher. But absorption is strong just above that gap, so the transition across the least direct gap doesn't describe the edge.", "Some polarisation reaches 1 per μm at 5.15 eV, and at 5.37 eV all of them do, a spread of 0.22 eV. The first polarisation lies at 45° from c and the last at 36° from a, 83° apart.", "Up to 12 eV, the mean ε₂, smoothed by 0.1 eV, has peaks of 4.1 at 5.6 eV, 3.2 at 6.2 eV, 1.5 at 7.1 eV and 3.5 at 8.0 eV."]}, "run_times": {"this_property": ["HSE06 single point with band energies (46 atoms, 12 k-points, bands at 7 k-points): 22 s on 16 vCPUs (Intel Xeon).", "r²SCAN+rVV10 single point with independent-particle optics (46 atoms, 36 k-points, 190 bands, k·p interpolation between the k-points): 29 s on 16 vCPUs (AMD EPYC).", "r²SCAN+rVV10 single point with independent-particle optics (46 atoms, 36 k-points, 1 k-point for the optics, 70 empty bands): 27 s on 16 vCPUs (AMD EPYC).", "Together these used 21 vCPU-minutes."]}}